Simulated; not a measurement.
{"formula": "SiC", "space_group": "P6_3mc", "property": "point defect", "of": {"defect": "interstitial Ru"}, "method": {"name": "r²SCAN supercell at one k-point, searched from several starting structures in PBEsol, corrected for its size, and set against HSE06's band edges, with the energies of the states that are stable or nearly so from a larger supercell of 184 atoms", "program": "VASP 6.6.1, with our DFT code for the band edges and the permittivity, and pydefect 0.10.1 for the correction", "known_error": "Twenty-nine levels of Ti to Cu, nearly all in tetrahedral semiconductors, were 0.2 eV from measured ones on average, but both in gaps of over 3.5 eV were 0.8 too high; formation energies were 0.5 eV off for Schottky and Frenkel pairs, nearly all in halides, and a like calculation of neutral oxygen vacancies was 0.8 eV off; those tests had no larger supercell and no 4d or 5d guest."}, "notes": ["Charges from +4 to −2 were calculated, in a supercell of 96 atoms whose images lie 10.1 Å apart. There, at one mean-value k-point, away from Γ, VASP relaxed 39 defect structures with PBEsol, and then, with r²SCAN, the best at each charge that the defect held. A relaxation stops, often at its first step in the second functional, once it is predicted to gain under 4 meV more in the first or 8 meV in the second, and that gain is counted. One that runs out of steps may have up to 50 meV left. The size correction (after Kumagai and Oba) uses a static permittivity of 9.8 to 10.4 by axis.", "Where Ru has a partly filled d or f shell, its levels are less sure, since r²SCAN misplaces such a shell.", "The remaining notes are on the crystal's structure and ground state.", "A crystal with this formula and space group has been made, but this one began from another, predicted structure, and needn't have the same arrangement of atoms.", "The gap in r²SCAN is typically 20 to 30% too narrow, by our tests."], "caution": "Some of these results are doubtful; see the notes after them.", "values": {"host_band_gap_eV": 3.14, "stable_charges": [2, 1, 0, -1, -2], "transition_levels": [{"charges": "+2/+1", "above_valence_band_eV": 2.2, "below_conduction_band_eV": 0.94}, {"charges": "+1/0", "above_valence_band_eV": 2.22, "below_conduction_band_eV": 0.92}, {"charges": "0/-1", "above_valence_band_eV": 2.23, "below_conduction_band_eV": 0.91}, {"charges": "-1/-2", "above_valence_band_eV": 2.6, "below_conduction_band_eV": 0.55}], "formation_energy_with_fermi_level_at_valence_band_top_eV": {"+2": 4.96, "+1": 7.16, "0": 9.38, "-1": 11.62, "-2": 14.21}, "formation_energy_with_fermi_level_in_mid_gap_eV": 8.11, "growth_for_these_energies": {"favours_the_defect": "most", "chemical_potentials_from_elements_at_0_K_eV": {"Ru": -0.72}, "in_equilibrium_with": ["elemental C", "solid RuSi from the Materials Project"]}, "unpaired_electrons": {"+2": 0, "+1": 1, "0": 0, "-1": 1, "-2": 0}, "capture_of_a_carrier": {"charge_before": 1, "captures": "hole", "zero_phonon_line_eV": 2.2, "relaxation_energy_eV": 0.27, "mean_phonon_energy_meV": 93, "huang_rhys_factor": 3.0, "classical_barrier_to_nonradiative_capture_eV": 3.38, "emission_peak_if_radiative_eV": 1.92, "emission_width_at_300_K_eV": 0.39}}, "structure": {"cell": {"a": 3.078, "c": 10.076}, "sites": [["Si", "2a", 0, 0, 0], ["Si", "2b", "1/3", "2/3", 0.2501], ["C", "2a", 0, 0, 0.1874], ["C", "2b", "1/3", "2/3", 0.4381]], "relaxed_in": "r²SCAN", "starting_structure": "a calculated one from the Alexandria database"}, "ground_state": {"method": "r²SCAN", "program": "our DFT code", "energy_above_hull_meV_per_atom": 0, "magnetic_order": "none"}, "notes_on_the_results": {"notes": ["Aligned by the mean electrostatic potential, HSE06's valence-band top lies 0.49 eV below r²SCAN's, and its conduction-band bottom 0.04 eV above r²SCAN's, whose gap is 2.61 eV with the supercell's settings. Unless it is said below, a deep level stays put while those edges move, so its depth changes by that edge's shift.", "With r²SCAN, VASP also relaxed the states that are stable or nearly so in a larger supercell, of 184 atoms whose images lie 13.0 Å apart, and corrected them likewise. That changed their energies by −0.08 eV at +2, −0.01 eV at +1, +0.01 eV at 0, −0.08 eV at −1 and −0.12 eV at −2. The results include those changes, while the structures, the relaxation that follows a capture and any other state's energy are the first cell's. Counting from the valence-band top, the first cell alone gave (+2/+1) at 2.13 eV; (+1/0) at 2.20 eV; (0/−1) at 2.32 eV; (−1/−2) at 2.63 eV.", "At a charge of +2, it has 6 Si at 2.17 to 2.64 Å and 6 C at 2.19 to 2.22 Å. At a charge of +1, with one unpaired electron and 67% of the atoms' spin on one Ru, it has 6 Si at 2.16 to 2.62 Å and 6 C at 2.19 to 2.31 Å. At a charge of 0, it has 4 C at 1.88 to 2.29 Å and 2 Si at 2.17 Å. At a charge of −1, with one unpaired electron and 74% of the atoms' spin on one Ru and one C, it has 4 C at 2.01 to 2.19 Å and 5 Si at 2.17 to 2.33 Å. At a charge of −2, it has 4 C at 2.11 Å and 6 Si at 2.25 to 2.28 Å.", "From its element at 0 K, whatever else that would form, it costs 0.72 eV less.", "At a charge of +1 the defect can capture a hole from the valence-band top, which frees 2.20 eV. The atoms then move, by 0.7 amu^½ Å in mass-weighted distance, and give 0.27 eV to phonons, so the emission peaks at 1.92 eV. Of that relaxation, 0.10 eV is the correction for the cell's size, mostly for the ions' polarisation beyond it. The motion and its forces are only those within the cell. By the forces that set off that motion, the phonons' mean energy is 93 meV, and so the Huang–Rhys factor is 3.0. That makes the band 0.37 eV wide at half its height in the cold, and 0.39 eV at 300 K. The two states' parabolas cross 3.4 eV up, which is the classical barrier to capture without light. Any error in HSE06's gap passes into these energies. Stiff modes rule the phonons' mean energy, so the Huang–Rhys factor is a lower bound. This isn't the light of a transition within Ru's own d or f shells, which wasn't calculated. In our tests in GaN, this method's emission peaks were 0.15 to 0.9 eV too low.", "With the Fermi level at the valence-band top, the formation energy is 7.77 eV at a charge of +4 and 7.09 eV at +3. By these runs those charges are never stable, and in a larger cell the defect may not keep them.", "The charges +1 and 0 are stable by 0.01 eV at most, which is within this method's error, so they may not all be stable. Each charge's spin was chosen at a k-point that splits degenerate levels, and in PBEsol unless another came close there, so a higher one may be the true one. Only its likeliest places were calculated, so a lower one may have been missed. Only the nearest neighbours are listed, so longer bonds may be left out. HSE06 often makes so wide a gap too narrow, by a few tenths of an eV or, in the widest, by over 2 eV, so levels may lie further from one edge or both than is given, and one just inside the true gap may be missed. The edges' error also passes into the formation energies of charged states, and of those with a shallow or localised carrier.", "This defect has no settled list of stable charges in HSE06 or DD-RSH-CAM, so the functionals aren't compared on those, or on whether it has donor or acceptor levels. Of the levels that can be compared, (−1/−2) differs most: r²SCAN, HSE06 and DD-RSH-CAM put it 83%, 79% and 79% of the way up their gaps, and differ by 4% of the gap. Levels that aren't settled in HSE06 or DD-RSH-CAM are left out of this comparison, and the functionals may differ more on those. These results aren't independent: each hybrid starts from r²SCAN's structures and spins and tries no other charge, and r²SCAN takes HSE06's band edges.", "Across a series of dopants between the atoms in this crystal, r²SCAN, HSE06 and DD-RSH-CAM mostly agree on the trend of the levels that all three give as values. Among 19 dopants, 210 pairs of those levels have the same charges and lie at least 5% of the gap apart in some functional, and all three put 181 of these pairs in the same order. That leaves out any level that one of them doesn't settle, on which they may agree less. On whether a dopant can turn positive, negative, both or neither anywhere in the gap, they agree for 19 of the 19 whose stable charges all three give."]}, "run_times": {"this_property": ["Our DFT code, r²SCAN single point (8 atoms, 192 k-points): 10 s on 4 vCPUs (Intel Xeon).", "Our DFT code, HSE06 single point with band energies (8 atoms, 192 k-points, bands at 2 k-points): 10 s on 16 vCPUs (Intel Xeon).", "Our DFT code, r²SCAN single point with band energies (8 atoms, 300 k-points, bands at 4 k-points): 7 s on 4 vCPUs (Intel Xeon).", "Our DFT code, r²SCAN DFPT Γ-point phonons, permittivity and Born charges with their ground state (8 atoms, 192 k-points, further k-points of its own for the field's response): 13 s on 16 vCPUs (Intel Xeon).", "pydefect, finite-size charge corrections, 45 runs: 2 to 3 s each on 4 vCPUs, summing to 1.9 min.", "Its runs, timed or not, include those on the perfect crystal, and any on an element, but not those behind its hull of competing phases."]}}